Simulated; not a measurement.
{"formula": "Ag2Au9Al4", "space_group": "P-3m1", "property": "Mössbauer parameters", "of": {"nucleus": "197Au"}, "method": {"name": "r²SCAN", "program": "dft", "known_error": "Those of linear gold(I) were 11 to 38% too small, and those of square-planar gold(III) up to 1.9 mm/s off, most of all where the measured one is near zero."}, "notes": ["Spin–orbit coupling is left out, which can move the gradients at and beside Au. In our tests it moved some heavy elements' by next to nothing, and Bi's in Bi₂Se₃ by over half.", "The line was fitted to shifts from −1.47 to +2.45 mm/s, so one outside that range may be further off."], "caution": "Some of these results are doubtful; see the notes after them.", "values": {"sites": {"Au1": {"isomer_shift_mm_per_s": null, "quadrupole_splitting_mm_per_s": -0.41, "Vzz_1e21_V_per_m2": -3.83, "asymmetry": 0, "Vzz_axis": "along c (towards a neighbouring Au)"}, "Au2": {"isomer_shift_mm_per_s": null, "quadrupole_splitting_mm_per_s": -1.09, "Vzz_1e21_V_per_m2": -10.3, "asymmetry": 0, "Vzz_axis": "along c (towards a neighbouring Au)"}, "Au3": {"isomer_shift_mm_per_s": null, "quadrupole_splitting_mm_per_s": -0.09}, "Au4": {"isomer_shift_mm_per_s": null, "quadrupole_splitting_mm_per_s": 0.3}, "Au5": {"isomer_shift_mm_per_s": null, "quadrupole_splitting_mm_per_s": -0.14}}}, "structure": {"cell": {"a": 4.359, "c": 16.132}, "sites": [["Ag", "2d", "1/3", "2/3", 0.2677], ["Au", "1a", 0, 0, 0], ["Au", "2c", 0, 0, 0.1789], ["Au", "2c", 0, 0, 0.354], ["Au", "2d", "1/3", "2/3", 0.0826], ["Au", "2d", "1/3", "2/3", 0.4515], ["Al", "2d", "1/3", "2/3", 0.6119], ["Al", "2d", "1/3", "2/3", 0.8812]], "relaxed_in": "r²SCAN", "starting_structure": "a calculated one from the Alexandria database"}, "ground_state": {"method": "r²SCAN", "program": "dft", "energy_above_hull_meV_per_atom": 81, "magnetic_order": "none"}, "notes_on_the_results": {"notes": ["The parameters are for atoms at rest. Velocities are for the γ ray of 77.3 keV. The splitting has the sign of eQVzz, for the ground level's tabulated quadrupole moment Q of +547 mb (Stone, IAEA, INDC(NDS)-0833, 2021). A site's number counts its element's sites in the structure's order.", "At Au1 the isomer shift comes out as −0.34 mm/s.", "At Au1, a coarser mesh of k-points changes the quadrupole splitting by 0.04 mm/s.", "At Au2 the isomer shift comes out as +1.47 mm/s.", "At Au3 the isomer shift comes out as +3.13 mm/s.", "At Au3, a coarser mesh of k-points changes the quadrupole splitting by 0.05 mm/s.", "So its gradient, in 10²¹ V/m², isn't given as a value: Vzz = −0.89 along c (towards a neighbouring Au) and η = 0.", "At Au4 the isomer shift comes out as +2.30 mm/s.", "At Au4, a coarser mesh of k-points changes the quadrupole splitting by 0.09 mm/s.", "So its gradient, in 10²¹ V/m², isn't given as a value: Vzz = +2.82 along c and η = 0.", "At Au5 the isomer shift comes out as +1.93 mm/s.", "At Au5, a coarser mesh of k-points changes the quadrupole splitting by 0.08 mm/s.", "So its gradient, in 10²¹ V/m², isn't given as a value: Vzz = −1.32 along c (towards a neighbouring Al) and η = 0.", "By Löwdin's projections in the DFT code, Au1's d orbitals hold 9.71 electrons, and dxy + dx²−y² − (dxz + dyz)/2 − dz² is 0.00, with z along the axis of Vzz; Au2's d orbitals hold 9.70 electrons, and dxy + dx²−y² − (dxz + dyz)/2 − dz² is −0.05, with z along the axis of Vzz; Au4's d orbitals hold 9.65 electrons, and dxy + dx²−y² − (dxz + dyz)/2 − dz² is −0.07, with z along the axis of Vzz. These counts move charge from anions to cations, so they compare only between sites with like neighbours, and to about 0.03 electron. A positive imbalance makes Vzz more positive, but uneven p orbitals, which aren't counted, often outweigh it.", "The isomer shift is against a source in Pt, from the density at the nucleus by a straight line that is fitted to the measured shifts of 12 sites. It misses those by nearly a fifth of their range, so the shift isn't given as a value."]}, "run_times": {"this_property": ["r²SCAN single point with electric field gradients (15 atoms, 900 k-points): 4.2 min on 4 vCPUs (Intel Xeon).", "r²SCAN single point with electric field gradients on a coarser k-mesh as a check (15 atoms, 441 k-points): 80 s on 4 vCPUs (Intel Xeon).", "r²SCAN single point (15 atoms, 441 k-points): 21 s on 16 vCPUs (Intel Xeon).", "Together these used 28 vCPU-minutes."]}}